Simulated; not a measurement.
{"formula": "LaPtCuAl2", "space_group": "P4/nmm", "property": "plasma frequency and Fermi velocity", "method": {"name": "r²SCAN", "program": "The DFT code and BoltzTraP2 26.3.1", "known_error": "In our tests on 28 metals, its plasma frequencies missed the measured ones by 13% in the median and were mostly too high, most of all in the magnets Fe and FeSn, at 1.7 and 2.6 times the measured."}, "notes": ["BoltzTraP2 interpolated the bands from 660 irreducible k-points. The sums over the Fermi surface are at 300 K, without spin–orbit coupling. The plasma frequency is Drude's, unscreened. All electrons are taken to have one mean free path λ, which isn't calculated. Correlations that make electrons heavier are left out."], "values": {"plasma_frequency_eV": 4.54, "rms_fermi_velocity_1e5_m_per_s": 4.53, "resistivity_times_mean_free_path_1e-16_ohm_m2": 11.7, "lowest_plasma_frequency_eV": 3.21, "highest_plasma_frequency_eV": 5.07, "resistivity_times_mean_free_path_along_best_axis_1e-16_ohm_m2": 9.2, "resistivity_times_mean_free_path_along_worst_axis_1e-16_ohm_m2": 25.7}, "structure": {"origin_choice": 2, "cell": {"a": 4.365, "c": 10.077}, "sites": [["La", "2c", 0.25, 0.25, 0.2435], ["Pt", "2c", 0.25, 0.25, 0.6317], ["Cu", "2a", 0.75, 0.25, 0], ["Al", "2b", 0.75, 0.25, 0.5], ["Al", "2c", 0.25, 0.25, 0.8806]], "relaxed_in": "r²SCAN", "starting_structure": "a calculated one from the Open Quantum Materials Database"}, "ground_state": {"method": "r²SCAN", "program": "dft", "energy_above_hull_meV_per_atom": 22, "magnetic_order": "none"}, "notes_on_the_results": {"notes": ["The plasma frequency is 5.07 eV in the ab plane and 3.21 along c, with a root mean square of 4.54. On their own k-mesh, these sums have 0.74 states per eV and atom at the Fermi level.", "The resistivity times λ is 9.20 × 10⁻¹⁶ Ω m² in the ab plane and 25.7 along c, with a harmonic mean of 11.7."]}, "run_times": {"this_property": ["r²SCAN single point with band energies (10 atoms, 256 k-points, bands at 50 k-points): 17 s on 4 vCPUs (AMD EPYC).", "r²SCAN single point with band energies, 6 runs (10 atoms, 256 k-points): from 8 s (bands at 126 k-points) to 18 s (bands at 660 k-points) on 16 vCPUs (AMD EPYC), summing to 79 s.", "BoltzTraP2, band interpolation and Boltzmann transport, 4 runs (10 atoms, 8 bands): from 5 s (50 irreducible k-points) to 7 s (660 irreducible k-points) on 4 vCPUs (AMD EPYC), summing to 22 s.", "Together these used 24 vCPU-minutes."]}}